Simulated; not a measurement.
{"formula": "VOF3", "space_group": "P2_1/c", "property": "effective masses", "method": {"name": "r²SCAN+rVV10 without spin–orbit coupling or phonons, as the bare bands' conductivity masses, averaged over each edge's carriers at 300 K", "program": "The DFT code and BoltzTraP2 26.3.1"}, "notes": ["The layers lie in the ab plane.", "A carrier's mass is the harmonic mean over directions.", "The distance to the next band is the least at one k-point, among the states within 0.1 eV of the edge.", "Values are capped at 50 mₑ. A heavier mass is only rough, and the interpolation's noise can make it far too light.", "Coordinates of k are in the reciprocal axes of the conventional cell.", "The remaining notes are on the crystal's structure and ground state.", "A crystal with this formula and space group has been made, but this one began from another, predicted structure, and needn't have the same arrangement of atoms.", "In our tests on thirteen oxides of pentavalent V, the gap in r²SCAN was from 13% narrower than the measured one to 30% wider, and more often wider."], "caution": "Some of these results are doubtful; see the notes after them.", "values": {"electron_mass_mₑ": 9.7, "electron_masses_by_direction_mₑ": {"along b": 4.4, "at 2° from a": 16, "at 2° from the normal to the ab plane": "over 50"}, "electron_mass_within_layers_mₑ": 6.9, "electron_density_of_states_mass_mₑ": 12, "effective_density_of_conduction_states_at_300_K_per_cm3": 9.9e+20, "conduction_bottom_at": "zone-boundary point k = (0.5, 0, 0)", "distance_to_the_next_conduction_band_eV": 0.0, "hole_mass_mₑ": 5.2, "hole_masses_by_direction_mₑ": {"along b": 2.0, "at 2° from a": 13, "at 2° from the normal to the ab plane": "over 50"}, "hole_mass_within_layers_mₑ": 3.5, "hole_density_of_states_mass_mₑ": 10, "effective_density_of_valence_states_at_300_K_per_cm3": 8.3e+20, "valence_top_at": "Γ", "distance_to_the_next_valence_band_eV": 0.0}, "structure": {"cell": {"a": 4.445, "b": 4.615, "c": 12.295, "beta": 111.15}, "sites": [["V", "4e", 0.1979, 0.2038, 0.1772], ["O", "4e", 0.4583, 0.5513, 0.694], ["F", "4e", 0.067, 0.0791, 0.2975], ["F", "4e", 0.1521, 0.578, 0.4256], ["F", "4e", 0.2897, 0.0632, 0.584]], "relaxed_in": "r²SCAN+rVV10", "starting_structure": "a calculated one from the Materials Project"}, "ground_state": {"method": "r²SCAN+rVV10", "program": "dft", "energy_above_hull_meV_per_atom": 33, "magnetic_order": "none"}, "notes_on_the_results": {"notes": ["Electrons, whose edge lies at the zone-boundary point k = (0.5, 0, 0): 4.41 mₑ along b, 15.6 at 2° from a and 58 at 2° from the normal to the ab plane, with a harmonic mean of 9.74. Within the layers the mass runs from 4.41 mₑ along b to 15.7 along a, with a harmonic mean of 6.88. Their density-of-states mass, with all bands and valleys, is 11.6 mₑ. At the edge's own wavevector, the next band lies 0.04 eV higher. Among the states within 0.1 eV of the edge, that vertical distance falls to zero.", "Holes, whose edge lies at Γ: 2.02 mₑ along b, 12.9 at 2° from a and 150 at 2° from the normal to the ab plane, with a harmonic mean of 5.17. Within the layers the mass runs from 2.02 mₑ along b to 12.9 along a, with a harmonic mean of 3.49. Their density-of-states mass, with all bands and valleys, is 10.3 mₑ. At the edge's own wavevector, the next band lies 0.01 eV lower. Among the states within 0.1 eV of the edge, that vertical distance falls to zero.", "The remaining notes are on the crystal's structure and ground state.", "The crystal lies 33 meV per atom above another structure of this formula, one from our own calculations in space group P2_1/c too but with its atoms arranged differently."], "on_the_method": {"known_error": "We have no test on bands as narrow as its electrons' and holes', whose masses depend strongly on the functional, and whose real carriers often hop as small polarons."}}, "run_times": {"this_property": ["r²SCAN+rVV10 single point with band energies, 5 runs (20 atoms, 40 k-points): from 8 s (bands at 72 k-points) to 19 s (bands at 320 k-points) on 16 vCPUs (AMD EPYC), summing to 72 s.", "r²SCAN+rVV10 single point with band energies (20 atoms, 40 k-points, bands at 1 k-point): 11 s on 4 vCPUs (AMD EPYC).", "BoltzTraP2, band interpolation and Boltzmann transport (20 atoms, 10 bands, 353 irreducible k-points): 10 s on 4 vCPUs (AMD EPYC).", "Together these used 21 vCPU-minutes."]}}